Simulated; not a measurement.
{"formula": "CrNi3Pt12", "space_group": "P4/mmm", "property": "orbital make-up of the electronic states", "method": {"name": "r²SCAN, with Löwdin's projections of the states", "program": "our DFT code", "known_error": "In our tests on 61 crystals, our DFT code and VASP agreed within 0.05 eV on a centre and 1 point on a share nine times in ten, but another choice of orbitals often changes a share by 10 to 60% of itself, and typically moves a centre by 0.1 eV, or by 0.3 for an early metal's d and 0.7 for a metal's p."}, "notes": ["Our DFT code projects the states on free atoms' orbitals, made orthogonal by Löwdin's method, and our own script averages over energy, so counts and shares are approximate.", "A shell's centre is the mean energy of the middle 80% of its filled states, over all its element's atoms, and its marks are the means around their 10% and 90% points. Its count includes its share of the bonds, so a formally empty shell has one too.", "Energies are from the Fermi level, and states are counted down to −12 eV, or −17 for Cr 3d. A shell may have gaps between its marks, so its centre is a mean and needn't be a level. Weight in a distant band can pull a mark far out, and the centre too.", "Densities of states are of both spins, and are converged to about 5%, except beside narrow peaks and in dips. Those at the Fermi level are averaged over about 0.1 eV, so beside a steep edge they take in its tail.", "The rest of the states lies in shells that aren't named, such as most elements' outer s, or in no orbital, as between the atoms. Most metals' empty p shells aren't projected on, so their neighbours' counts and shares take in part of that weight.", "These states are calculated without spin–orbit coupling, which would split Pt 5d.", "The remaining notes are on the crystal's structure and ground state.", "r²SCAN puts the magnetic metals Cr, Fe and Co too low in energy beside many of their compounds, so one that has been made can seem unstable, most of all where that element is among its competing phases.", "r²SCAN can give a metal moments that are too large, or that the real one lacks, and can choose the wrong order."], "values": {"filled_shells": {"Cr 3d": {"electrons_per_atom": 4.9, "centre_eV": -2.24, "lower_mark_eV": -5.5, "upper_mark_eV": -0.4}, "Ni 3d": {"electrons_per_atom": 8.7, "centre_eV": -1.99, "lower_mark_eV": -4.2, "upper_mark_eV": -0.5}, "Pt 5d": {"electrons_per_atom": 8.9, "centre_eV": -3.66, "lower_mark_eV": -6.2, "upper_mark_eV": -1.0}}, "states_at_the_fermi_level_per_eV_per_atom": 1.29, "mean_states_per_eV_per_atom_in_ranges_from_the_fermi_level": {"−1.5 to 0 eV": 1.31, "−0.3 to 0 eV": 1.16, "0 to 0.3 eV": 1.3, "0 to 1.5 eV": 0.61}, "shares_at_the_fermi_level_percent": {"Pt 5d": 62, "Ni 3d": 26, "Cr 3d": 6, "the rest": 5}, "states_at_the_fermi_level_per_eV_per_atom_of_its_element": {"Cr 3d": 1.3, "Ni 3d": 1.81, "Pt 5d": 1.07}}, "structure": {"cell": {"a": 3.865, "c": 15.441}, "sites": [["Cr", "1a", 0, 0, 0], ["Ni", "1b", 0, 0, 0.5], ["Ni", "2g", 0, 0, 0.252], ["Pt", "1c", 0.5, 0.5, 0], ["Pt", "1d", 0.5, 0.5, 0.5], ["Pt", "2h", 0.5, 0.5, 0.2515], ["Pt", "4i", 0, 0.5, 0.1269], ["Pt", "4i", 0, 0.5, 0.3758]], "relaxed_in": "r²SCAN", "starting_structure": "a calculated one from the Alexandria database"}, "ground_state": {"method": "r²SCAN", "program": "our DFT code", "energy_above_hull_meV_per_atom": 9, "magnetic_order": "antiferromagnetic"}, "notes_on_the_results": {"notes": ["Within 1.5 eV of the Fermi level the density of states, per eV and atom and averaged over about 0.1 eV, is highest (1.71) at −0.90 eV. Within 1.5 eV of the Fermi level it is lowest (0.16) at the upper end of that range."]}, "run_times": {"this_property": ["Our DFT code, r²SCAN single point with density of states (32 atoms, 147 k-points, 720-point k-mesh for the density of states, spin-polarised): 2.2 min on 16 vCPUs (AMD EPYC)."]}}